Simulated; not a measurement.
{"formula": "C4H8Li2O8", "space_group": "P-1", "property": "point defect", "of": {"defect": "F on O's site", "site": ["O", "2i", 0.3381, 0.2349, 0.4668]}, "method": {"name": "HSE06 supercell at one k-point, with the atoms held where r²SCAN+rVV10 left them after a search in PBEsol, and corrected for its size", "program": "VASP 6.6.1, with our DFT code for the band gap and the permittivities, and pydefect 0.10.1 for the correction"}, "notes": ["Only the nearest neighbours are listed, so longer bonds may be left out.", "The remaining notes are on the crystal's structure and ground state.", "The gap in r²SCAN+rVV10 is typically 20 to 30% too narrow, by our tests."], "caution": "Some of these results are doubtful; see the notes after them.", "structure": {"cell": {"a": 6.07, "b": 7.18, "c": 8.918, "alpha": 103.93, "beta": 91.16, "gamma": 100.55}, "sites": [["Li", "2i", 0.1472, 0.3957, 0.395], ["Li", "2i", 0.1608, 0.0025, 0.7727], ["H", "2i", 0.0984, 0.2337, 0.1085], ["H", "2i", 0.1371, 0.7062, 0.8523], ["H", "2i", 0.1344, 0.5829, 0.1282], ["H", "2i", 0.2226, 0.1633, 0.5191], ["H", "2i", 0.2565, 0.9187, 0.1267], ["H", "2i", 0.4497, 0.3071, 0.5526], ["H", "2i", 0.4684, 0.4872, 0.1985], ["H", "2i", 0.4582, 0.0728, 0.3495], ["C", "2i", 0.1028, 0.7469, 0.3566], ["C", "2i", 0.2496, 0.6754, 0.2253], ["C", "2i", 0.3807, 0.8447, 0.1669], ["C", "2i", 0.4948, 0.2369, 0.9741], ["O", "2i", 0.0096, 0.1282, 0.6586], ["O", "2i", 0.0128, 0.7554, 0.812], ["O", "2i", 0.1002, 0.6702, 0.4693], ["O", "2i", 0.2851, 0.1837, 0.9679], ["O", "2i", 0.3381, 0.2349, 0.4668], ["O", "2i", 0.3872, 0.5641, 0.2811], ["O", "2i", 0.3858, 0.6446, 0.9132], ["O", "2i", 0.4654, 0.0236, 0.7185]], "relaxed_in": "r²SCAN+rVV10", "starting_structure": "a measured one from the Crystallography Open Database"}, "values": {"host_band_gap_eV": 6.45, "stable_charges": [1, -1], "transition_levels": [{"charges": "+1/-1", "above_valence_band_eV": 4.16, "below_conduction_band_eV": 2.29}]}, "ground_state": {"method": "r²SCAN+rVV10", "program": "our DFT code", "energy_above_hull_meV_per_atom": 91, "magnetic_order": "none"}, "notes_on_the_results": {"notes": ["Charges from +1 to −1 were calculated, in a supercell of 88 atoms whose images lie 8.5 Å apart. There, at one mean-value k-point, away from Γ, VASP relaxed eleven defect structures with PBEsol, and then, with r²SCAN+rVV10, the best at each charge that the defect held. A relaxation stops, often at its first step in the second functional, once it is predicted to gain under 4 meV more in the first or 8 meV in the second, and that gain is counted. One that runs out of steps may have up to 50 meV left. The size correction (after Kumagai and Oba) uses a static permittivity of 3.9 to 4.7 by axis. Of three sites it is on the one that is lowest at a charge of +1, by 0.56 and 1.14 eV in PBEsol. Its other charges were started only there, and on another site its levels may differ. Of the eight sites that O has, only three were calculated.", "VASP then ran HSE06 on three of the defect's structures and on the perfect cell, with the atoms held. Those are the states that were stable in r²SCAN or might become so, and the hybrid hasn't tested any other charge. The valence-band top is the perfect cell's highest level, moved by r²SCAN's step from its k-point to the true top, and the gap of 6.4 eV is HSE06's by our DFT code.", "As the Fermi level rises through the gap, the defect's charge goes from +1 to −1. (+1/−1) lies 4.16 eV above the valence-band top and 2.29 eV below the conduction-band bottom. It takes more than one electron at once (negative U), and there the charge 0 lies 0.73 eV higher.", "Counting from the valence-band top, the study from r²SCAN+rVV10's energies, in the same gap, has (+1/0) at 3.70 eV; (0/−1) unsettled at 4.25 eV. That study's energy at a charge of 0 isn't plain r²SCAN's, whose self-interaction tends to spread a carrier. The trapped electron's energy is taken from its orbital, as calculated in the same structure without that carrier.", "At a charge of +1, it has 2 H at 1.36 to 1.57 Å, where O had 2 H at 0.99 Å. At a charge of −1, it has 1 H at 1.26 Å, where O had 2 H at 0.99 Å (of which 2 H are now 2.40 Å away), and lies 1.4 Å off the site.", "With self-interaction taken out, the study in r²SCAN traps an electron 2.75 eV from the conduction-band bottom, at a charge of 0. Methods can differ by half an eV or more on such a carrier, even on one structure.", "At a charge of −1 at least one starting structure didn't settle, or rearranged the whole cell, and is left out.", "HSE06 often makes so wide a gap too narrow, by a few tenths of an eV or, in the widest, by over 2 eV, so levels may lie further from one edge or both than is given, and one just inside the true gap may be missed."], "on_the_method": {"known_error": "Twenty donors' levels were 0.13 eV from measured ones on average, but the eight deeper than 0.1 eV were 0.3 off and the worst 1.2."}}, "run_times": {"this_property": ["Our DFT code, r²SCAN single point, 2 runs (44 atoms): 9 s (36 k-points) and 15 s (120 k-points) on 16 vCPUs (AMD EPYC).", "Our DFT code, r²SCAN single point with band energies, 3 runs (44 atoms, 36 k-points): from 9 s (bands at 15 k-points) to 19 s (bands at 103 k-points) on 16 vCPUs (AMD EPYC), summing to 41 s.", "Our DFT code, HSE06 single point with band energies (44 atoms, 18 k-points, bands at 4 k-points): 2.2 min on 16 vCPUs (Intel Xeon).", "Our DFT code, r²SCAN single point with band energies (44 atoms, 60 k-points, bands at 4 k-points): 13 s on 16 vCPUs (Intel Xeon).", "Our DFT code, r²SCAN DFPT Γ-point phonons, permittivity and Born charges with their ground state (44 atoms, 36 k-points, further k-points of its own for the field's response): 2.7 min on 16 vCPUs (Intel Xeon).", "pydefect, finite-size charge corrections, 25 runs: 1 to 4 s each on 4 vCPUs, summing to 64 s.", "Its runs, timed or not, include those on the perfect crystal, and the semilocal search for the defect's structures."]}}